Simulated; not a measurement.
{"formula": "Y2In5Sn", "space_group": "Pbam", "property": "relaxed structure and formation energy", "method": {"name": "r²SCAN", "program": "dft", "known_error": "On alloys and other crystals with few anions or none in our tests, it missed measured formation enthalpies by 0.05 eV per atom and volumes by 1.5% on average. Its competing phases and elements may have used any of our builds. Put on one zero, their energies agreed within 0.13 meV per atom in nine of ten, but about one magnetic run in fifty ended in another state."}, "notes": ["A learned potential took the relaxation's first steps, and DFT finished it. No distortion of lower symmetry was looked for, except any that an order of spins or orbitals brings, so the crystal may be unstable against one.", "The values with spin–orbit coupling rest on a further run, with no atom moved. All the others leave it out.", "The hull is built from a list of measured and predicted phases of these elements, in the same method. Most of those were relaxed by a learned potential and then loosely by DFT, which in a few left the potential's cell as it was.", "In our tests the cohesive energies of 22 transition metals missed by 0.4 eV per atom on average, and a compound carries its elements' errors in proportion.", "The states at the Fermi level are averaged over about 0.1 eV.", "A label such as In1 counts that element's sites, in the structure's order.", "The formation energy is relative to hcp Y (ferromagnetic in r²SCAN, unlike the real metal; the moments lower that metal by about 40 meV per Y atom), tetragonal In and grey Sn.", "Our list of phases has no other structure of this formula, so none was compared.", "r²SCAN puts grey tin, the reference for Sn, about 0.1 eV per atom too far below white tin, the metal (against the real difference in Mehl et al., arXiv:2010.07168). So a metal's formation energy can be about 0.1 eV too high for each Sn atom, as our fit to measured intermetallics also finds, with a wide scatter. That changes its energy above the hull only where elemental Sn is a competing phase."], "structure": {"cell": {"a": 6.6, "b": 13.128, "c": 4.587}, "sites": [["Y", "4g", 0.237, 0.3784, 0], ["In", "2b", 0, 0, 0.5], ["In", "4g", 0.2362, 0.1288, 0], ["In", "4h", 0.0126, 0.7514, 0.5], ["Sn", "2d", 0, 0.5, 0.5]], "relaxed_in": "r²SCAN", "before_relaxation": {"source": "a calculated one from the Alexandria database", "space_group": "Pbam", "cell": {"a": 6.648, "b": 13.208, "c": 4.605}, "sites": [["Y", "4g", 0.2363, 0.3779, 0], ["In", "2b", 0, 0, 0.5], ["In", "4g", 0.2358, 0.1286, 0], ["In", "4h", 0.014, 0.7506, 0.5], ["Sn", "2d", 0, 0.5, 0.5]]}}, "values": {"formation_energy_eV_per_atom": -0.514, "energy_above_hull_meV_per_atom": 6, "cohesive_energy_eV_per_atom": 3.45, "band_gap_eV": 0.0, "states_at_fermi_level_per_eV_per_atom": 0.34, "unenhanced_sommerfeld_coefficient_mJ_per_K2_per_mol_of_atoms": 0.8, "density_g_per_cm3": 7.27, "volume_Å3_per_atom": 24.84, "magnetic_order": "none", "formation_energy_with_spin_orbit_eV_per_atom": -0.518, "band_gap_with_spin_orbit_eV": 0.0, "states_at_fermi_level_with_spin_orbit_per_eV_per_atom": 0.33, "dimensions_of_bonding": 3, "is_polar": false, "nearest_neighbours_Å": {"Y–Sn": 3.2, "In–In": 3.23}, "neighbours": {"Y": "2 Sn at 3.20 Å and 10 In at 3.28 to 3.31 Å [cuboctahedron]", "In1": "6 In (4 at 3.25 and 2 at 3.26 Å), 4 Y at 3.29 Å and 2 Sn at 3.30 Å [cuboctahedron]", "In2": "6 In (2 at 3.23, 2 at 3.25 and 2 at 3.26 Å), 4 Y at 3.28 to 3.31 Å and 2 Sn at 3.34 Å [cuboctahedron]", "In3": "7 In (2 at 3.23, 3 at 3.26 and 2 at 3.30 Å), 4 Y (2 at 3.28 and 2 at 3.30 Å) and 1 Sn at 3.30 Å [cuboctahedron]", "Sn": "4 Y at 3.20 Å and 8 In (4 at 3.30 and 4 at 3.34 Å) [cuboctahedron]"}, "lowest_mixture_of_other_formulas": [{"formula": "YIn3", "space_group": "Pm-3m", "share_of_atoms": 0.833, "formation_energy_eV_per_atom": -0.528, "structure_is_from": "the Materials Project"}, {"formula": "Y2Sn5", "space_group": "Pmmn", "share_of_atoms": 0.146, "formation_energy_eV_per_atom": -0.549, "structure_is_by_analogy": true}, {"formula": "Sn", "share_of_atoms": 0.021}], "energy_above_that_mixture_meV_per_atom": 6}, "notes_on_the_results": {"notes": ["The relaxed crystal is itself among the listed phases, one from Alexandria.", "No lower state came from starting with parallel or opposed spins."]}, "run_times": {"relaxation_and_ground_state": ["The learned potential PET-MAD, first guess at the structure, which DFT may not use (16 atoms): 13 s on 4 vCPUs (AMD EPYC).", "r²SCAN single point, 3 runs (16 atoms): from 16 s (80 k-points, light settings) to 20 s (96 k-points, light settings) on 4 vCPUs (AMD EPYC), summing to 56 s.", "r²SCAN single point, 8 runs: from 8 s (16 atoms, 80 k-points, spin-polarised, light settings) to 19 s (32 atoms, 48 k-points, spin-polarised, light settings) on 16 vCPUs (AMD EPYC), summing to 1.8 min.", "r²SCAN relaxation, 2 runs (16 atoms, 4 steps): 15 s (96 k-points) and 21 s (240 k-points) on 16 vCPUs (AMD EPYC).", "r²SCAN single point with band energies (16 atoms, 120 k-points, bands at 107 k-points): 21 s on 16 vCPUs (AMD EPYC).", "r²SCAN single point with density of states (16 atoms, 64 k-points, 512-point k-mesh for the density of states): 20 s on 16 vCPUs (AMD EPYC).", "r²SCAN+SOC single point with density of states (16 atoms, 64 k-points, 512-point k-mesh for the density of states): 71 s on 16 vCPUs (AMD EPYC).", "Together these used 73 vCPU-minutes."]}}